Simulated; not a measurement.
{"formula": "Sr2Al6O11", "space_group": "Pnnm", "property": "large polarons", "method": {"name": "r²SCAN, by Fröhlich's model and Feynman's solution of it, from the band masses, the Born charges and the vibrations at Γ", "program": "dft", "known_error": "In our tests on six simple semiconductors and halides, the electrons' coupling lay within 20% of the value that follows from measurements in five (listed by Devreese, arXiv:cond-mat/0004497) and was half of it in CuCl (whose measured phonon we took from memory), and holes, edges of d or f bands and compounds of Pb, Bi or Po weren't tested."}, "notes": ["Masses are in electron masses, at the polar phonons' energy from each band edge, and α is the Fröhlich coupling. The model leaves out short-range forces, which can trap a carrier whatever its α.", "Here k is in the reciprocal vectors of the cell that is given.", "The remaining notes are on the crystal's structure and ground state.", "The gap in r²SCAN is typically 20 to 30% too narrow, by our tests."], "values": {"electron_frohlich_coupling": 2.79, "electron_polaron_binding_meV": 165, "electron_polaron_mass_m_e": 0.78, "hole_frohlich_coupling": null, "hole_polaron_binding_meV": null, "hole_polaron_mass_m_e": null, "mean_longitudinal_polar_phonon_meV": 57}, "structure": {"cell": {"a": 4.883, "b": 21.936, "c": 8.404}, "sites": [["Sr", "4g", 0.0394, 0.1545, 0], ["Sr", "4g", 0.3815, 0.6386, 0], ["Al", "2a", 0, 0, 0], ["Al", "2c", 0, 0.5, 0], ["Al", "4e", 0, 0, 0.3331], ["Al", "8h", 0.0086, 0.4256, 0.321], ["Al", "8h", 0.119, 0.286, 0.2054], ["O", "4g", 0.062, 0.2965, 0], ["O", "4g", 0.3294, 0.4551, 0], ["O", "4g", 0.3269, 0.0558, 0], ["O", "8h", 0.0035, 0.6537, 0.3186], ["O", "8h", 0.0248, 0.7843, 0.2629], ["O", "8h", 0.1503, 0.9513, 0.163], ["O", "8h", 0.1772, 0.5481, 0.1583]], "relaxed_in": "r²SCAN", "starting_structure": "a measured one from the Crystallography Open Database"}, "ground_state": {"method": "r²SCAN", "program": "dft", "energy_above_hull_meV_per_atom": 0, "magnetic_order": "none"}, "notes_on_the_results": {"notes": ["ε∞ is 2.89 and ε₀ is 10.7, and 1/ε∞ − 1/ε₀, as a mean over directions, is 0.252. The longitudinal polar modes that screen most lie between 17 and 118 meV. One mean stands for them only roughly.", "Electrons, at Γ: the conductivity mass is 0.44, and α uses ⟨√m⟩² = 0.44. Summed over the polar modes, α is 2.79, and with a mean phonon of 57 meV the length √(ħ/2mω) is 12.4 Å. The polaron is bound by 165 meV, and its mass is 0.78.", "Holes, at the zone-boundary point k = (0, 0, 0.5): their bands are flat in some direction, so they have no mass, and the model doesn't apply."]}, "run_times": {"this_property": ["r²SCAN DFPT Γ-point phonons, permittivity and Born charges with their ground state (76 atoms, 12 k-points, 48-point k-mesh for the field's response in a reduced basis): 50 min on 16 vCPUs (AMD EPYC).", "r²SCAN single point with band energies, 2 runs (76 atoms, 12 k-points, bands at 56 k-points): 59 s to 1.7 min each on 16 vCPUs.", "Together these used 14 vCPU-hours."]}}